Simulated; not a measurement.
{"material": "Ba₀.₅Pb₀.₅Hf₀.₇₅Ti₀.₂₅O₃/KTaO₃ on Ba₀.₅Pb₀.₅Hf₀.₇₅Ti₀.₂₅O₃(001)", "family": "junctions of perovskite oxides", "design": {"substrate": "Ba0.5Pb0.5Hf0.75Ti0.25O3", "face": "001", "first": "Ba0.5Pb0.5Hf0.75Ti0.25O3", "second": "KTaO3"}, "junction": "Ba₀.₅Pb₀.₅Hf₀.₇₅Ti₀.₂₅O₃/KTaO₃ on Ba₀.₅Pb₀.₅Hf₀.₇₅Ti₀.₂₅O₃(001)", "structure": "perovskite", "substrate": "Ba₀.₅Pb₀.₅Hf₀.₇₅Ti₀.₂₅O₃", "face": "(001)", "method": {"program": "dft", "version": "0.2.0 for most permittivities and relaxations of superlattices", "settings": "PAW at 520 eV. Each layer is relaxed in r²SCAN as a strained bulk crystal. Its band edges are those of a dielectric-dependent hybrid, which is PBE0 with its share of exact exchange set once to the inverse of the layer's electronic permittivity in r²SCAN. r²SCAN adds the shifts from a finer k-mesh and from spin–orbit coupling. The potentials at the atoms of an r²SCAN superlattice line up the two layers, whose middles are held while the interfaces relax, and the barriers are the mean of its two interfaces'."}, "check_against_measurements": {"summary": "The barrier for holes was compared with five measured junctions (Schafranek et al., 2011; Treske et al., 2015; Baniecki et al., 2017; Kim et al., 2019; Hoffmann et al., 2026), which are too few for a verdict. Two of the five are photoemission values that their authors think 0.3 and 0.4 eV too small, and two more junctions were left out since laboratories disagree. Its mean error was 0.58 eV in a value, more than the measured values' mean size of 0.34 eV, and 0.43 eV in a change between two junctions, which beats predicting no change (0.73 eV) only through one of the five. Two barriers calculated as 1.1 eV were measured as 0.16 and 0.30 eV, and one calculated as −0.54 eV as 0.15 eV. HSE06, which hadn't been chosen beforehand, did better on the same five, with 0.37 eV in a value and 0.16 eV in a change. The barrier for electrons did worse than predicting no change, with a mean error of 1.2 eV on six junctions, whose values were derived from valence offsets and gaps, or from tunnelling fits that their authors call underestimates (Kim et al., 2017 and 2019; Cho et al., 2021). Alloys and the gaps are unchecked.", "properties": {"barrier for holes": {"bar": "missed, with too few cases, an error in a change of 0.43 eV, against a bar of 0.35 and 0.73 for predicting no change, and an error in a value of 0.58 eV, against a bar of 0.17", "least_change_taken_as_resolved": "0.75 eV"}}, "failed": {"barrier for electrons": "an error in a change of 0.83 eV, against a bar of 0.13 and 0.27 for predicting no change"}}, "warnings": "An alloy is one small ordered cell, the interfaces are undoped, and the atoms don't vibrate. Whether a layer could be grown, or would relax its strain, separate or take another structure, is untested. Each bulk layer keeps a centre of inversion, so a ferroelectric is calculated unpolarised. The superlattice's free planes can polarise. In five junctions with a titanate, barring their moves in the plane changed the r²SCAN line-up by up to 0.05 eV. Relaxed in the DFT code's r²SCAN, eleven alloys' lattice constants lay from 0.1% below to 0.8% above the interpolated ones, so an alloy's strains can be out by that much. Two B cations in equal amounts are in rock-salt order, whose gap may be far from a random alloy's. The layers share an AO plane at one interface and a BO₂ plane at the other, and the barriers are the mean of the two. Those planes leave no charge even where the cations' valences differ, so any electron gas is left out.", "definitions": "The barrier for electrons is the second layer's conduction edge less the first's, and that for holes is the first's valence edge less the second's. Of the four methods, the last is the result, and the only one that the check against measurements speaks of. The substrate only sets the lattice in the plane. Strain is positive under tension, against a lattice that in an alloy is interpolated linearly between calculated ones.", "barriers_from_the_first_layer_into_the_second_eV": {"r²SCAN": {"electrons": -0.362, "holes": 0.128}, "HSE06": {"electrons": -0.521, "holes": 0.347}, "dielectric-dependent hybrid": {"electrons": -0.446, "holes": 0.375}, "that hybrid with spin–orbit coupling": {"electrons": -0.556, "holes": 0.383}}, "calculated_alignment": "staggered (type II)", "layers": [{"material": "Ba₀.₅Pb₀.₅Hf₀.₇₅Ti₀.₂₅O₃", "is_an_ordered_model_of_an_alloy": true, "strains_along_the_cell_vectors_in_the_plane_percent": [0.0, 0.0], "principal_strains_in_the_plane_percent": [0.0, 0.0], "strain_along_the_growth_percent": 0.66, "mean_bonds_A": {"Hf–O": 2.084, "Ti–O": 1.997}, "mean_B_O_B_angles_degrees": {"in the plane": 171.1, "across the plane": 171.4}, "electronic_permittivity_r2scan": 5.34, "share_of_exact_exchange": 0.187, "orbitals_of_the_edges_r2scan": {"valence": {"O 2p": 0.785, "Pb 6s": 0.205, "Pb 6p": 0.007}, "conduction": {"O 2p": 0.017, "Hf 5d": 0.2, "Ti 3d": 0.761, "Pb 6p": 0.017}}, "gap_eV": {"r²SCAN": 2.663, "HSE06": 3.542, "dielectric-dependent hybrid": 3.749, "that hybrid with spin–orbit coupling": 3.719}, "structure_before_relaxing_A": {"symbols": ["O", "O", "O", "O", "O", "O", "O", "O", "O", "O", "O", "O", "Hf", "Hf", "Hf", "Ti", "Ba", "Pb", "Ba", "Pb"], "cell": [[5.797, 0.0, 0.0], [0.0, 5.797, 0.0], [0.0, 0.0, 8.198]], "positions": [[1.304325, 1.594175, -0.204955], [4.202825, 1.304325, 0.204955], [1.594175, 4.492675, -0.204955], [4.492675, 4.202825, 0.204955], [0.289843, 0.0, 2.0495], [2.608657, 2.8985, 2.0495], [1.304325, 1.594175, 4.303955], [4.202825, 1.304325, 3.894045], [1.594175, 4.492675, 4.303955], [4.492675, 4.202825, 3.894045], [-0.289843, 0.0, 6.1485], [3.188343, 2.8985, 6.1485], [0.0, 0.0, 0.0], [2.8985, 2.8985, 0.0], [0.0, 0.0, 4.099], [2.8985, 2.8985, 4.099], [2.8985, 0.0, 2.0495], [0.0, 2.8985, 2.0495], [2.8985, 0.0, 6.1485], [0.0, 2.8985, 6.1485]]}, "structure_after_relaxing_A": {"symbols": ["O", "O", "O", "O", "O", "O", "O", "O", "O", "O", "O", "O", "Hf", "Hf", "Hf", "Ti", "Ba", "Pb", "Ba", "Pb"], "cell": [[5.797, 0.0, 0.0], [0.0, 5.797, 0.0], [-0.024311, -0.013668, 8.252493]], "positions": [[1.244168, 1.621052, 8.170728], [4.155838, 1.261975, -0.021635], [1.616851, 4.521357, 8.274128], [4.52852, 4.16228, 0.081765], [0.047537, 0.142114, 2.074516], [2.750042, 2.832163, 2.12777], [1.494128, 1.464734, 4.192885], [4.314079, 1.501695, 4.142272], [1.458609, 4.281637, 4.110221], [4.27856, 4.318598, 4.059608], [5.725151, -0.155782, 6.177977], [3.022646, 2.951169, 6.124723], [0.0, -0.0, -0.0], [2.8985, 2.8985, -0.0], [-0.012156, -0.006834, 4.126247], [2.886344, 2.891666, 4.126247], [2.92367, -0.022113, 2.108366], [0.197547, 2.791001, 2.123924], [2.849019, 0.008445, 6.144127], [-0.221858, 2.992331, 6.128569]]}}, {"material": "KTaO₃", "is_an_ordered_model_of_an_alloy": false, "strains_along_the_cell_vectors_in_the_plane_percent": [2.73, 2.73], "principal_strains_in_the_plane_percent": [2.73, 2.73], "strain_along_the_growth_percent": -0.9, "mean_bonds_A": {"Ta–O": 2.025}, "mean_B_O_B_angles_degrees": {"in the plane": 180.0, "across the plane": 180.0}, "electronic_permittivity_r2scan": 5.0, "share_of_exact_exchange": 0.2, "orbitals_of_the_edges_r2scan": {"valence": {"O 2p": 1.0}, "conduction": {"Ta 5d": 1.0}}, "gap_eV": {"r²SCAN": 2.429, "HSE06": 3.367, "dielectric-dependent hybrid": 3.678, "that hybrid with spin–orbit coupling": 3.545}, "structure_before_relaxing_A": {"symbols": ["O", "O", "O", "O", "O", "O", "O", "O", "O", "O", "O", "O", "Ta", "Ta", "Ta", "Ta", "K", "K", "K", "K"], "cell": [[5.797, 0.0, 0.0], [0.0, 5.797, 0.0], [0.0, 0.0, 7.85212]], "positions": [[1.304325, 1.594175, -0.196313], [4.202825, 1.304325, 0.196313], [1.594175, 4.492675, -0.196313], [4.492675, 4.202825, 0.196313], [0.289835, 0.0, 1.96303], [2.608665, 2.8985, 1.96303], [1.304325, 1.594175, 4.122373], [4.202825, 1.304325, 3.729747], [1.594175, 4.492675, 4.122373], [4.492675, 4.202825, 3.729747], [-0.289835, 0.0, 5.88909], [3.188335, 2.8985, 5.88909], [0.0, 0.0, 0.0], [2.8985, 2.8985, 0.0], [0.0, 0.0, 3.92606], [2.8985, 2.8985, 3.92606], [2.8985, 0.0, 1.96303], [0.0, 2.8985, 1.96303], [2.8985, 0.0, 5.88909], [0.0, 2.8985, 5.88909]]}, "structure_after_relaxing_A": {"symbols": ["O", "O", "O", "O", "O", "O", "O", "O", "O", "O", "O", "O", "Ta", "Ta", "Ta", "Ta", "K", "K", "K", "K"], "cell": [[5.797, 0.0, 0.0], [0.0, 5.797, 0.0], [0.0, 0.0, 7.907867]], "positions": [[1.449407, 1.449094, 7.908088], [4.347907, 1.449406, -0.000222], [1.449093, 4.347594, 7.908088], [4.347593, 4.347906, -0.000222], [-8.1e-05, 0.000117, 1.976967], [2.898581, 2.898617, 1.976967], [1.449407, 1.449094, 3.953712], [4.347907, 1.449406, 3.954155], [1.449093, 4.347594, 3.953712], [4.347593, 4.347906, 3.954155], [5.797081, -0.000117, 5.9309], [2.898419, 2.898383, 5.9309], [-0.0, 0.0, 0.0], [2.8985, 2.8985, 0.0], [-0.0, 0.0, 3.953933], [2.8985, 2.8985, 3.953933], [2.898757, 0.00033, 1.976967], [-0.000257, 2.89883, 1.976967], [2.898243, -0.00033, 5.9309], [0.000257, 2.89817, 5.9309]]}}], "superlattice": {"thicknesses_A": {"Ba₀.₅Pb₀.₅Hf₀.₇₅Ti₀.₂₅O₃": 22.7, "KTaO₃": 25.7}, "atoms_held": [1, 3, 6, 8, 11, 14, 17, 20, 23, 26, 29, 31, 34, 36, 39, 42, 45, 48, 51, 53, 56, 59, 63, 66, 70, 73, 76, 79, 82, 85, 89, 92, 95, 98, 102, 105, 108, 111, 115, 118], "structure_before_relaxing_A": {"symbols": ["O", "O", "O", "O", "O", "O", "O", "O", "O", "O", "O", "O", "O", "O", "O", "O", "O", "O", "O", "O", "O", "O", "O", "O", "O", "O", "O", "O", "O", "O", "O", "O", "O", "Hf", "Hf", "Hf", "Hf", "Hf", "Hf", "Hf", "Hf", "Ti", "Ti", "Ti", "Ba", "Ba", "Ba", "Pb", "Pb", "Pb", "Ba", "Ba", "Pb", "Pb", "Pb", "O", "O", "O", "O", "O", "O", "O", "O", "O", "O", "O", "O", "O", "O", "O", "O", "O", "O", "O", "O", "O", "O", "O", "O", "O", "O", "O", "O", "O", "O", "O", "O", "O", "O", "O", "O", "O", "O", "O", "Ta", "Ta", "Ta", "Ta", "Ta", "Ta", "Ta", "Ta", "Ta", "Ta", "Ta", "Ta", "Ta", "K", "K", "K", "K", "K", "K", "K", "K", "K", "K", "K", "K", "K"], "cell": [[5.797, 0.0, 0.0], [0.0, 5.797, 0.0], [-0.066855, -0.037587, 48.394924]], "positions": [[1.201624, 1.597133, 48.313158], [1.244168, 1.621052, 8.170728], [1.219857, 1.607384, 16.423221], [4.131527, 1.248307, 8.230858], [4.107216, 1.234639, 16.483351], [1.641162, 4.535025, 0.021635], [1.616851, 4.521357, 8.274128], [1.59254, 4.507689, 16.526621], [4.504209, 4.148612, 8.334258], [4.479898, 4.134944, 16.586751], [0.047537, 0.142114, 2.074516], [0.023226, 0.128446, 10.327009], [-0.001085, 0.114778, 18.579502], [2.750042, 2.832163, 2.12777], [2.725731, 2.818495, 10.380263], [2.70142, 2.804827, 18.632756], [1.494128, 1.464734, 4.192885], [1.469817, 1.451066, 12.445378], [1.445506, 1.437398, 20.697871], [4.314079, 1.501695, 4.142272], [4.289768, 1.488027, 12.394765], [4.265457, 1.474359, 20.647258], [1.458609, 4.281637, 4.110221], [1.434298, 4.267969, 12.362714], [1.409987, 4.254301, 20.615207], [4.27856, 4.318598, 4.059608], [4.254249, 4.30493, 12.312101], [4.229938, 4.291262, 20.564594], [5.725151, 5.641218, 6.177977], [5.70084, 5.62755, 14.43047], [3.022646, 2.951169, 6.124723], [2.998335, 2.937501, 14.377216], [2.974024, 2.923833, 22.629709], [0.0, -0.0, -0.0], [5.772689, 5.783332, 8.252493], [5.748378, 5.769664, 16.504986], [2.874189, 2.884832, 8.252493], [2.849878, 2.871164, 16.504986], [5.784844, 5.790166, 4.126247], [5.760533, 5.776498, 12.37874], [5.736222, 5.76283, 20.631233], [2.886344, 2.891666, 4.126247], [2.862033, 2.877998, 12.37874], [2.837722, 2.86433, 20.631233], [2.92367, 5.774887, 2.108366], [2.899359, 5.761219, 10.360859], [2.875048, 5.747551, 18.613352], [0.197547, 2.791001, 2.123924], [0.173236, 2.777333, 10.376417], [0.148925, 2.763665, 18.62891], [2.849019, 0.008445, 6.144127], [2.824708, -0.005223, 14.39662], [5.575142, 2.992331, 6.128569], [5.550831, 2.978663, 14.381062], [5.52652, 2.964995, 22.633555], [1.382552, 1.411507, 24.671544], [1.382552, 1.411507, 32.579411], [1.382552, 1.411507, 40.487278], [4.281052, 1.411819, 24.671101], [4.281052, 1.411819, 32.578968], [4.281052, 1.411819, 40.486835], [4.281052, 1.411819, 48.394702], [1.382238, 4.310007, 24.671544], [1.382238, 4.310007, 32.579411], [1.382238, 4.310007, 40.487278], [4.280738, 4.310319, 24.671101], [4.280738, 4.310319, 32.578968], [4.280738, 4.310319, 40.486835], [4.280738, 4.310319, 48.394702], [5.730064, 5.75953, 26.64829], [5.730064, 5.75953, 34.556157], [5.730064, 5.75953, 42.464024], [2.831726, 2.86103, 26.64829], [2.831726, 2.86103, 34.556157], [2.831726, 2.86103, 42.464024], [1.382552, 1.411507, 28.625035], [1.382552, 1.411507, 36.532902], [1.382552, 1.411507, 44.440769], [4.281052, 1.411819, 28.625478], [4.281052, 1.411819, 36.533345], [4.281052, 1.411819, 44.441212], [1.382238, 4.310007, 28.625035], [1.382238, 4.310007, 36.532902], [1.382238, 4.310007, 44.440769], [4.280738, 4.310319, 28.625478], [4.280738, 4.310319, 36.533345], [4.280738, 4.310319, 44.441212], [5.730226, 5.759296, 22.694356], [5.730226, 5.759296, 30.602223], [5.730226, 5.759296, 38.51009], [5.730226, 5.759296, 46.417957], [2.831564, 2.860796, 30.602223], [2.831564, 2.860796, 38.51009], [2.831564, 2.860796, 46.417957], [5.730145, 5.759413, 24.671323], [5.730145, 5.759413, 32.57919], [5.730145, 5.759413, 40.487057], [2.831645, 2.860913, 24.671323], [2.831645, 2.860913, 32.57919], [2.831645, 2.860913, 40.487057], [2.8985, 2.8985, 0.0], [5.730145, 5.759413, 28.625256], [5.730145, 5.759413, 36.533123], [5.730145, 5.759413, 44.44099], [2.831645, 2.860913, 28.625256], [2.831645, 2.860913, 36.533123], [2.831645, 2.860913, 44.44099], [2.831902, 5.759743, 26.64829], [2.831902, 5.759743, 34.556157], [2.831902, 5.759743, 42.464024], [5.729888, 2.861243, 26.64829], [5.729888, 2.861243, 34.556157], [5.729888, 2.861243, 42.464024], [2.831388, 5.759083, 22.694356], [2.831388, 5.759083, 30.602223], [2.831388, 5.759083, 38.51009], [2.831388, 5.759083, 46.417957], [5.730402, 2.860583, 30.602223], [5.730402, 2.860583, 38.51009], [5.730402, 2.860583, 46.417957]]}, "structure_after_relaxing_A": {"symbols": ["O", "O", "O", "O", "O", "O", "O", "O", "O", "O", "O", "O", "O", "O", "O", "O", "O", "O", "O", "O", "O", "O", "O", "O", "O", "O", "O", "O", "O", "O", "O", "O", "O", "Hf", "Hf", "Hf", "Hf", "Hf", "Hf", "Hf", "Hf", "Ti", "Ti", "Ti", "Ba", "Ba", "Ba", "Pb", "Pb", "Pb", "Ba", "Ba", "Pb", "Pb", "Pb", "O", "O", "O", "O", "O", "O", "O", "O", "O", "O", "O", "O", "O", "O", "O", "O", "O", "O", "O", "O", "O", "O", "O", "O", "O", "O", "O", "O", "O", "O", "O", "O", "O", "O", "O", "O", "O", "O", "O", "Ta", "Ta", "Ta", "Ta", "Ta", "Ta", "Ta", "Ta", "Ta", "Ta", "Ta", "Ta", "Ta", "K", "K", "K", "K", "K", "K", "K", "K", "K", "K", "K", "K", "K"], "cell": [[5.797, 0.0, 0.0], [0.0, 5.797, 0.0], [-0.066855, -0.037587, 48.394924]], "positions": [[1.365354, 1.463053, 48.519163], [1.244168, 1.621052, 8.170728], [1.30719, 1.520005, 16.439203], [4.131527, 1.248307, 8.230858], [4.152331, 1.25509, 16.509879], [1.451699, 4.304846, 0.123323], [1.616851, 4.521357, 8.274128], [1.606392, 4.494789, 16.512949], [4.504209, 4.148612, 8.334258], [4.503137, 4.10656, 16.544412], [-0.053782, 0.103295, 2.078415], [0.023226, 0.128446, 10.327009], [-0.0484, -0.117727, 18.603092], [2.769748, 2.862673, 2.102899], [2.725731, 2.818495, 10.380263], [2.984955, 2.875733, 18.652913], [1.365952, 1.516821, 4.124412], [1.469817, 1.451066, 12.445378], [1.506701, 1.447134, 20.607642], [4.199583, 1.467106, 4.142677], [4.289768, 1.488027, 12.394765], [4.355314, 1.482577, 20.6669], [1.41626, 4.307083, 4.085694], [1.434298, 4.267969, 12.362714], [1.502317, 4.269199, 20.622722], [4.212077, 4.319154, 4.127772], [4.254249, 4.30493, 12.312101], [4.375636, 4.232494, 20.6391], [5.776206, 5.8758, 6.168466], [5.70084, 5.62755, 14.43047], [2.731402, 2.895063, 6.108616], [2.998335, 2.937501, 14.377216], [2.966844, 2.876789, 22.684618], [-0.001338, -0.042215, 0.008889], [5.772689, 5.783332, 8.252493], [5.752044, 5.78444, 16.519875], [2.874189, 2.884832, 8.252493], [2.805681, 2.875219, 16.490112], [5.784052, 5.719226, 4.115848], [5.760533, 5.776498, 12.37874], [5.74373, 5.80233, 20.664241], [2.990299, 2.872206, 4.130405], [2.862033, 2.877998, 12.37874], [2.696999, 2.873711, 20.612762], [2.899781, 5.765616, 2.082237], [2.899359, 5.761219, 10.360859], [2.832762, 5.790261, 18.628835], [0.310019, 2.754171, 2.126185], [0.173236, 2.777333, 10.376417], [-0.364653, 3.006104, 18.668769], [2.895979, -0.034827, 6.151731], [2.824708, -0.005223, 14.39662], [6.049125, 2.721084, 6.082151], [5.550831, 2.978663, 14.381062], [5.358376, 2.895211, 22.490107], [1.416107, 1.432464, 24.659953], [1.382552, 1.411507, 32.579411], [1.408619, 1.434119, 40.486028], [4.321863, 1.393214, 24.64125], [4.281052, 1.411819, 32.578968], [4.297275, 1.381787, 40.483641], [4.176847, 1.41989, 48.462463], [1.410853, 4.286465, 24.669835], [1.382238, 4.310007, 32.579411], [1.402157, 4.277734, 40.486926], [4.328156, 4.326489, 24.651547], [4.280738, 4.310319, 32.578968], [4.304172, 4.329977, 40.48902], [4.194336, 4.272414, 48.500211], [5.758669, 5.786702, 26.648193], [5.730064, 5.75953, 34.556157], [5.744485, 5.784015, 42.453367], [2.864909, 2.877985, 26.630223], [2.831726, 2.86103, 34.556157], [2.845528, 2.874348, 42.465542], [1.414511, 1.43932, 28.616659], [1.382552, 1.411507, 36.532902], [1.402537, 1.432498, 44.431177], [4.255849, 1.432939, 28.621481], [4.281052, 1.411819, 36.533345], [4.232838, 1.427931, 44.439744], [1.358655, 4.331248, 28.618683], [1.382238, 4.310007, 36.532902], [1.344241, 4.313164, 44.431977], [4.312489, 4.337295, 28.617613], [4.280738, 4.310319, 36.533345], [4.289057, 4.319996, 44.436011], [5.795751, 5.740031, 22.728983], [5.736216, 5.781404, 30.599374], [5.730226, 5.759296, 38.51009], [5.721622, 5.79097, 46.364725], [2.836026, 2.881337, 30.596122], [2.831564, 2.860796, 38.51009], [2.802644, 2.873971, 46.443745], [5.59402, 5.760062, 24.666744], [5.730145, 5.759413, 32.57919], [5.569355, 5.75163, 40.490682], [2.656836, 2.860137, 24.645579], [2.831645, 2.860913, 32.57919], [2.673696, 2.852598, 40.484941], [2.930627, 2.873781, 0.004607], [5.731727, 5.600369, 28.621853], [5.730145, 5.759413, 36.533123], [5.713773, 5.584008, 44.439169], [2.832654, 2.702402, 28.612989], [2.831645, 2.860913, 36.533123], [2.81516, 2.696853, 44.426905], [2.798082, 5.712126, 26.645758], [2.831902, 5.759743, 34.556157], [2.776461, 5.707627, 42.458251], [5.683373, 2.814825, 26.644969], [5.729888, 2.861243, 34.556157], [5.676636, 2.804593, 42.459034], [2.787163, 5.765477, 22.642793], [2.832917, 5.716551, 30.612176], [2.831388, 5.759083, 38.51009], [2.815241, 5.701385, 46.40528], [5.731344, 2.816822, 30.612025], [5.730402, 2.860583, 38.51009], [5.731831, 2.78925, 46.424873]]}}, "run_times": ["r²SCAN relaxation of a strained layer in the DFT code, 4 runs (20 atoms): 20 to 206 s each on 16 vCPUs (AMD EPYC, Intel Xeon).", "r²SCAN bands and permittivity of a strained layer in the DFT code, 2 runs (20 atoms): 43 to 138 s each on 16 vCPUs (AMD EPYC).", "r²SCAN, HSE06, dielectric-dependent hybrid and spin–orbit levels of a strained layer in the DFT code, 2 runs (20 atoms): 99 to 241 s each on 16 vCPUs (AMD EPYC).", "r²SCAN relaxation of the superlattice (120 atoms): 588 s on 16 vCPUs (Intel Xeon)."]}